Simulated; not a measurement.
{"formula": "Mg5Zn12Al2", "space_group": "C2/m", "property": "plasma frequency and Fermi velocity", "method": {"name": "r²SCAN", "program": "The DFT code and BoltzTraP2 26.3.1", "known_error": "In our tests on 28 metals, its plasma frequencies missed the measured ones by 13% in the median and were mostly too high, most of all in the magnets Fe and FeSn, at 1.7 and 2.6 times the measured."}, "notes": ["BoltzTraP2 interpolated the bands from 10423 irreducible k-points. The sums over the Fermi surface are at 300 K, without spin–orbit coupling. The plasma frequency is Drude's, unscreened. All electrons are taken to have one mean free path λ, which isn't calculated. Correlations that make electrons heavier are left out."], "structure": {"cell": {"a": 15.436, "b": 6.548, "c": 6.295, "beta": 92.38}, "sites": [["Mg", "2a", 0, 0, 0], ["Mg", "4i", 0.2461, 0, 0.9368], ["Mg", "4i", 0.2951, 0, 0.4552], ["Zn", "4i", 0.1215, 0, 0.6], ["Zn", "4i", 0.4542, 0, 0.8175], ["Zn", "8j", 0.1114, 0.3046, 0.853], ["Zn", "8j", 0.1421, 0.1922, 0.2488], ["Al", "4h", 0, 0.2702, 0.5]], "relaxed_in": "r²SCAN", "starting_structure": "a calculated one from the Alexandria database"}, "values": {"plasma_frequency_eV": 5.42, "rms_fermi_velocity_1e5_m_per_s": 8.2, "resistivity_times_mean_free_path_1e-16_ohm_m2": 14.7, "lowest_plasma_frequency_eV": 5.22, "highest_plasma_frequency_eV": 5.77, "resistivity_times_mean_free_path_along_best_axis_1e-16_ohm_m2": 13.8, "resistivity_times_mean_free_path_along_worst_axis_1e-16_ohm_m2": 15.3}, "ground_state": {"method": "r²SCAN", "program": "dft", "energy_above_hull_meV_per_atom": 108, "magnetic_order": "none"}, "notes_on_the_results": {"notes": ["The plasma frequency is 5.77 eV at 3° from the normal to the bc plane, 5.25 along b and 5.22 at 3° from c, with a root mean square of 5.42. On their own k-mesh, these sums have 0.28 states per eV and atom at the Fermi level.", "The resistivity times λ is 13.8 × 10⁻¹⁶ Ω m² normal to the bc plane, 15.2 along b and 15.3 along c, with a harmonic mean of 14.7."]}, "run_times": {"this_property": ["r²SCAN single point with band energies, 17 runs (19 atoms, 144 k-points): from 30 s (bands at 78 k-points) to 7.1 min (bands at 1,841 k-points) on 16 vCPUs (Intel Xeon), summing to 40 min.", "BoltzTraP2, band interpolation and Boltzmann transport, 4 runs (19 atoms): from 7 s (8 bands, 78 irreducible k-points) to 15 s (9 bands, 1,357 irreducible k-points) on 4 vCPUs (AMD EPYC), summing to 40 s.", "BoltzTraP2, band interpolation and Boltzmann transport, 2 runs (19 atoms, 9 bands): 47 s (3,682 irreducible k-points) and 5.4 min (10,423 irreducible k-points) on 32 vCPUs (AMD EPYC).", "Together these used 14 vCPU-hours."]}}